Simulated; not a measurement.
{"formula": "MnFeSiO4", "space_group": "Pnma", "property": "band gap", "method": {"name": "HSE06, without phonons or spin–orbit coupling", "program": "dft", "known_error": "In our tests on 44 magnetic insulators of 3d metals, HSE06 missed the measured gap, mostly an edge of absorption, by 0.7 eV on average, and was usually too wide."}, "notes": ["Excitations within a partly filled d shell can absorb light far below this gap.", "The remaining notes are on the crystal's structure and ground state.", "r²SCAN+U can choose the wrong magnetic order, or give one to a crystal that really has none."], "values": {"band_gap_eV": 3.29, "gap_type": "direct", "valence_top_at": "Γ", "conduction_bottom_at": "Γ", "least_direct_gap_eV": 3.29, "sizes_of_the_largest_moments_within_atomic_spheres_μB": {"Mn": 4.23, "Fe": 3.5}}, "structure": {"cell": {"a": 10.641, "b": 6.154, "c": 4.861}, "sites": [["Mn", "4c", 0.2202, 0.25, 0.4914], ["Fe", "4a", 0, 0, 0], ["Si", "4c", 0.4062, 0.25, 0.9271], ["O", "4c", 0.0478, 0.25, 0.7141], ["O", "4c", 0.4111, 0.25, 0.2622], ["O", "8d", 0.1617, 0.5383, 0.2879]], "relaxed_in": "r²SCAN+U (U = 1.7 eV on Mn and 2.5 eV on Fe)", "starting_structure": "a calculated one from the Open Quantum Materials Database"}, "ground_state": {"method": "r²SCAN+U", "program": "dft", "energy_above_hull_meV_per_atom": 0, "band_gap_eV": 2.66, "magnetic_order": "antiferromagnetic"}, "run_times": {"this_property": ["HSE06 single point with band energies (28 atoms, 30 k-points, bands at 7 k-points, spin-polarised): 2.9 min on 16 vCPUs (Intel Xeon)."]}}